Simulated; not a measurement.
{"formula": "CaPd3O6", "space_group": "Cmmm", "property": "band gap under pressure", "method": {"name": "r²SCAN, from cells of slightly less and more volume with the shape and atoms relaxed, at 0 K", "program": "dft", "known_error": "In our tests of r²SCAN on nine mostly stiff crystals without moments, the gap's dE/d ln V was on average 1.0 eV from the measured one and its dE/dP 7 meV per GPa, though a soft crystal's error per GPa can be many times that."}, "caution": "The crystal's structure or ground state is in some doubt; see the notes after the results.", "structure": {"cell": {"a": 7.213, "b": 10.159, "c": 3.174}, "sites": [["Ca", "2a", 0, 0, 0], ["Pd", "2b", 0.5, 0, 0], ["Pd", "4f", 0.25, 0.25, 0.5], ["O", "4j", 0, 0.1653, 0.5], ["O", "8p", 0.2052, 0.3711, 0]], "relaxed_in": "r²SCAN", "starting_structure": "a calculated one from the Open Quantum Materials Database"}, "values": {"gap_slope_with_pressure_meV_per_GPa": 10.6, "gap_slope_with_log_volume_eV": -1.96, "least_direct_gap_slope_with_log_volume_eV": -2.12, "hydrostatic_bulk_modulus_GPa": 184}, "ground_state": {"method": "r²SCAN", "program": "dft", "energy_above_hull_meV_per_atom": 0, "band_gap_eV": 0.28, "magnetic_order": "none"}, "notes_on_the_results": {"notes": ["With 1% less and more volume (steps of 0.01 in ln V), and the shape and atoms relaxed, the pressure changes by +1.89 and −1.80 GPa, which is a bulk modulus of 184 GPa. Each 1% of volume changes a by 0.27%, b by 0.26% and c by 0.47%.", "The r²SCAN gap changes by +20 meV when squeezed and by −19 meV when stretched, so dE/d ln V is −1.96 eV and dE/dP is 10.6 meV per GPa.", "The least direct gap changes by +21 meV when squeezed and by −21 meV when stretched, so its dE/d ln V is −2.12 eV and its dE/dP is 11.5 meV per GPa.", "The remaining notes are on the crystal's structure and ground state.", "In r²SCAN, a gap as narrow as this crystal's is often half the real one, or less."]}, "run_times": {"this_property": ["r²SCAN relaxation in a fixed cell, 6 runs (10 atoms, 300 k-points): from 6 s (1 step) to 9 s (3 steps) on 16 vCPUs (AMD EPYC), summing to 46 s.", "r²SCAN single point with band energies, 3 runs (10 atoms, 180 k-points, bands at 190 k-points): 7 to 8 s each on 16 vCPUs (AMD EPYC), summing to 23 s.", "Together these used 18 vCPU-minutes."]}}